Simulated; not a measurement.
{"formula": "Cs2NaLaCl6", "space_group": "Fm-3m", "property": "Seebeck coefficient against doping and temperature", "of": {"carriers": "electrons"}, "method": {"name": "Boltzmann equation at a constant relaxation time, on HSE06's bands with spin–orbit coupling", "program": "The DFT code and BoltzTraP2 26.3.1", "known_error": "In our only tests with gaps over 1 eV in r²SCAN, on three oxides and TiCoSb, whose gaps reach 2.2 eV, it fell short of all 14 measured coefficients, typically by a third. Our tests had bands that were fitted to HSE06's levels at fewer k-points."}, "notes": ["Each mass is that of one parabolic band with as many electrons and the same conductivity or Seebeck coefficient.", "While one sign of carrier conducts, the coefficient depends on how the relaxation time changes with energy, and not on its length. The second set of values has scattering in proportion to the density of states, which in doped crystals missed measurements by more, nearly always falling short, and sometimes had the wrong sign.", "Doping only moves the Fermi level in the static crystal's bands, which is crude at 10²¹ per cm³. Phonon drag and polarons are left out, and whether the crystal can be so doped or so heated isn't calculated.", "The remaining notes are on the crystal's structure and ground state.", "The gap of a halide in r²SCAN+rVV10 is typically 25 to 35% too narrow, by our tests."], "caution": "Some of these results are doubtful; see the notes after them.", "structure": {"cell": {"a": 10.897}, "sites": [["Cs", "8c", 0.25, 0.25, 0.25], ["Na", "4a", 0, 0, 0], ["La", "4b", 0.5, 0.5, 0.5], ["Cl", "24e", 0.2471, 0, 0]], "relaxed_in": "r²SCAN+rVV10", "starting_structure": "a calculated one from the Materials Project"}, "values": {"net_doping_per_cm3": [1e+18, 1e+19, 1e+20, 1e+21], "seebeck_coefficient_microvolt_per_K": {"300 K": [-616, -418, -230, -91], "600 K": [-724, -526, -330, -153], "900 K": [-777, -579, -382, -192]}, "seebeck_coefficient_with_scattering_by_density_of_states_microvolt_per_K": {"300 K": [-548, -350, -164, -32], "600 K": [-646, -448, -253, -82], "900 K": [-711, -512, -316, -135]}, "conductivity_over_relaxation_time_1e18_per_ohm_m_s": {"300 K": [0.017, 0.17, 1.7, 14], "600 K": [0.014, 0.14, 1.4, 12], "900 K": [0.011, 0.11, 1.1, 9.7]}, "fermi_level_above_the_conduction_band_bottom_eV": {"300 K": [-0.12, -0.06, 0.01, 0.12], "600 K": [-0.3, -0.18, -0.06, 0.08], "900 K": [-0.52, -0.34, -0.16, 0.04]}, "conductivity_mass_in_electron_masses": {"300 K": [1.6, 1.6, 1.7, 1.9], "600 K": [2.0, 2.0, 2.0, 2.4], "900 K": [2.6, 2.6, 2.6, 2.9]}, "seebeck_mass_in_electron_masses": {"300 K": [2.6, 2.6, 2.7, 3.2], "600 K": [3.0, 3.0, 3.0, 3.2], "900 K": [3.0, 3.0, 3.0, 3.0]}, "highest_power_factor_over_relaxation_time_1e10_W_per_m_K2_s": {"300 K": 12, "600 K": 28, "900 K": 36}, "doping_at_that_power_factor_per_cm3": {"300 K": 7e+20, "600 K": 9e+20, "900 K": 1e+21}, "seebeck_coefficient_at_that_power_factor_microvolt_per_K": {"300 K": -111, "600 K": -159, "900 K": -192}, "gap_of_these_bands_eV": 6.48}, "ground_state": {"method": "r²SCAN+rVV10", "program": "dft", "energy_above_hull_meV_per_atom": 17, "magnetic_order": "none"}, "notes_on_the_results": {"notes": ["HSE06's levels were calculated at every k-point. A rough fit to them, from r²SCAN's bands, served only to choose the first of those k-points.", "The bands have a gap of 6.48 eV, against a gap of 5.31 eV in r²SCAN with spin–orbit coupling. HSE06 places f bands only roughly, so these results would be unreliable if the narrow f bands of La lay near a band edge, which this calculation doesn't tell.", "Within 0.3 eV of their bottom, the conduction bands have minima at Γ (one valley, shared by 2 bands), at Γ (one valley, 0.09 eV higher) and at Γ (one valley, 0.22 eV higher).", "The sums count the calculated bands' states within 1.2 eV of the band edges, with BoltzTraP2's limit on the Fermi function's argument (fd._FD_XMAX) set to 60. For the second set, our script finds the mean squared velocity at each energy in bins of 0.005 meV, on up to eight randomly shifted k-meshes.", "BoltzTraP2 interpolated the bands from 34 k-points that symmetry leaves distinct, and misses further points near the edges by about 2 meV. As a check, the sums were repeated with those further points in the interpolation, with other random shifts. That changes the given tables of Seebeck coefficients and conductivities by 2% or less, with a coefficient's size taken as at least 86 μV/K and at most 500.", "The highest power factor is sought among the dopings of 10¹⁷ to 10²¹ per cm³ that give the coefficient the carriers' own sign, and leave the Fermi level within 0.5 eV of the gap. At 900 K it is still rising at one of those limits."]}, "run_times": {"this_property": ["r²SCAN single point, 2 runs (10 atoms): 5 s (3×3×3 k-mesh) and 7 s (5×5×5 k-mesh) on 4 vCPUs (AMD EPYC).", "r²SCAN single point with band energies, 2 runs (10 atoms, 3×3×3 k-mesh): 7 s (bands at 2 k-points) and 10 s (bands at 20 k-points) on 4 vCPUs (AMD EPYC).", "r²SCAN+SOC single point with band energies, 2 runs (10 atoms, 3×3×3 k-mesh): 8 s (bands at 10 k-points) and 24 s (bands at 55 k-points) on 16 vCPUs (AMD EPYC).", "r²SCAN+SOC single point with band energies (10 atoms, 3×3×3 k-mesh, bands at 3 k-points): 13 s on 4 vCPUs (AMD EPYC).", "Gaussian-process model of a hybrid's correction to the bands, 3 runs: 1 to 2 s each on 4 vCPUs (Intel Xeon), summing to 5 s.", "HSE06+SOC single point with band energies, 2 runs (10 atoms, 16 k-points, light settings): 66 s (bands at 13 k-points) and 77 s (bands at 22 k-points) on 16 vCPUs (AMD EPYC).", "HSE06+SOC single point with band energies (10 atoms, 16 k-points, bands at 58 k-points, light settings): 6.7 min on 16 vCPUs (Intel Xeon).", "BoltzTraP2, band interpolation and Boltzmann transport, 2 runs (10 atoms, 22 bands): 45 s (34 irreducible k-points) and 47 s (58 irreducible k-points) on 4 vCPUs (AMD EPYC).", "BoltzTraP2, band interpolation and search for valleys (10 atoms, 22 bands, 34 irreducible k-points): 3 s on 4 vCPUs (AMD EPYC).", "Together these used 2.7 vCPU-hours."]}}